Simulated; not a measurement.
{"material": "amorphous SiO₂/largely crystalline HfO₂ with an oxide layer of 75% Lu and 25% Al", "family": "dipole layers between amorphous silica and largely crystalline hafnia", "design": {"dopant": "Al", "codopant": "Lu", "share": 75}, "added_cations_1e14_per_cm2": {"Al": 1.81, "Lu": 5.44}, "method": "Learned potentials made this structure. NEP89 quenched the two films, and PET-MAD relaxed them, and then, with every mass set to 25 u, melted the middle of the stack at 5000 K, held it at 3200 K for 4.5 ps, cooled it to 1400 K in 9 ps and then to 100 K, and relaxed it. r²SCAN at 500 eV (PAW, Γ point, dipole correction) then relaxed it for up to 12 steps, towards 0.12 eV/Å. Atoms tagged 0 stayed where the potentials put them, and those tagged 2 moved as one body. The undoped stacks' and crystalline oxides' values were calculated beforehand in the DFT code, with the same PAW files. A threshold shift is the vacuum step of a blank, which is the same stack with a layer of HfO₂, less this stack's.", "check_against_measurements": "This method missed its check: for six elements, differences between mean shifts were 0.32 V off, where 0.25 was allowed and predicting no change gives 0.44. That supports a large change's direction, and not its size. The other quantities are unchecked. Measured with Al alone, in other stacks: +40 mV for each 10¹⁴/cm² (Suarez-Segovia et al., IEEE Electron Device Letters), and +0.12 V for 0.56 nm of its oxide (Zheng et al., IEEE Transactions on Electron Devices, 2022). No measured shift was compared for Lu.", "limits": "There is no silicon channel, gate metal or fixed charge, and the layer was put at the interface by hand. The potentials have no explicit long-range electrostatics. PET-MAD's energies favour large dipoles more than r²SCAN's do, so it probably exaggerates differences between layers. The slab's free faces can set its gap. The melt's height is fixed by an assumed volume for each oxide, which the added thickness mostly repeats.", "note": "This is one small glass. Its step scatters from glass to glass by 0.6 to 1.2 V, depending on the layer, so only the mean of many is a prediction. A state's shares are as the DFT code divides it among the atoms, and another division would give other shares.", "zero_of_the_shifts": "The blank only adds HfO₂ to HfO₂, which should shift nothing, yet its vacuum step lies 0.26 ± 0.05 V from that of the stack with no layer, for an unknown cause. So the zero of these shifts is unsure by about that much, and those from the blank were mostly more negative than the measured ones. This layer's mean shift is negative from the blank and positive from the stack with no layer, so the calculation doesn't show which way it moves a threshold.", "threshold_shift_of_all_cells_V": {"mean": -0.116, "standard_error": 0.075, "cells": 128, "mean_from_the_stack_with_no_layer": 0.149}, "r2SCAN": {"vacuum_step_hafnia_less_silica_eV": -0.841, "slab_gap_eV": 3.896, "highest_filled_state_shares": {"Si": 0.0, "O": 0.95, "Hf": 0.05, "Lu": 0.0, "Al": 0.0}, "lowest_empty_state_shares": {"Si": 0.04, "O": 0.59, "Hf": 0.26, "Lu": 0.11, "Al": 0.01}, "threshold_shift_V": -0.703, "largest_force_left_eV_per_angstrom": 1.137, "dopants": {"Al": {"effective_coordination_number": 3.96, "oxygen_bond_angstrom": 1.763, "share_of_its_oxygens_on_Si": 0.88, "share_of_its_oxygens_on_Hf": 0.12}, "Lu": {"effective_coordination_number": 5.51, "oxygen_bond_angstrom": 2.24, "share_of_its_oxygens_on_Si": 0.42, "share_of_its_oxygens_on_Hf": 0.65}}, "Si_O_Si_bridges": 40, "oxygens_on_one_Si": 16, "O_O_bonds": 0}, "structure_from_the_learned_potentials": {"cell_angstrom": [10.5, 10.5, 29.0], "elements": "Si O Si Si Si O O O O Si O O Si O O O O O Si O O Si O O Si Si O Si O Si O O O O Si O O Si O Si O O O Si Si O Si Si Si O Si O O O Si O O O O O O O O Si O O O O O Si O O Hf O Hf O O O O O O Hf O O O Hf Hf O Hf O O Hf Hf Hf O O Hf O Hf O O Hf Hf Hf O Hf O O O Hf O O Hf Hf Hf O O O O O O Hf O O Hf O O O O O O O O O O Hf O O Hf Hf O O O O O O O O Lu O Lu O Al Lu Lu O O O Lu O O O Al Lu", "tags": "00001001110001000001110011011001110110111000011011000011100110111100100022121212221221212222211121112112212222112212212112211122222111111211111111111111111111111111", "positions_angstrom": [[8.664, 9.329, 6.354], [10.185, 8.838, 6.294], [7.684, 6.596, 6.208], [7.259, 2.282, 8.634], [8.324, 2.494, 14.903], [2.057, 10.131, 6.276], [5.978, 1.662, 7.84], [6.291, 9.978, 12.73], [5.152, 5.06, 10.769], [2.842, 2.403, 9.133], [9.453, 3.037, 5.361], [3.985, 9.291, 7.751], [4.941, 5.082, 6.381], [10.415, 0.224, 9.794], [10.035, 4.465, 7.61], [1.264, 8.725, 8.339], [8.048, 9.364, 7.875], [1.68, 3.224, 8.407], [7.469, 8.053, 8.674], [3.921, 0.319, 12.38], [3.526, 7.493, 9.799], [3.224, 1.786, 12.03], [6.226, 5.941, 5.864], [8.746, 0.332, 5.744], [5.283, 4.381, 9.325], [2.839, 7.904, 11.238], [8.416, 2.32, 7.518], [9.318, 1.249, 10.559], [4.216, 3.177, 9.275], [5.539, 1.998, 6.294], [4.389, 0.881, 6.024], [3.384, 4.592, 13.23], [10.262, 8.065, 10.457], [7.872, 1.309, 9.793], [3.386, 0.126, 7.065], [2.472, 1.951, 10.638], [7.77, 7.906, 10.244], [2.026, 5.938, 6.228], [9.924, 2.407, 14.5], [5.006, 9.698, 11.794], [6.786, 3.721, 9.204], [6.88, 1.986, 5.371], [7.811, 8.13, 5.606], [4.512, 8.522, 9.052], [0.859, 4.606, 8.524], [9.667, 2.874, 10.718], [10.07, 4.43, 11.196], [1.22, 8.806, 6.718], [8.986, 7.388, 11.192], [0.572, 4.971, 10.047], [9.922, 4.499, 5.981], [8.8, 5.603, 5.586], [1.813, 5.718, 7.829], [5.887, 7.891, 8.533], [3.268, 3.946, 14.736], [9.017, 5.739, 11.329], [7.845, 4.0, 15.029], [4.932, 5.23, 7.984], [3.539, 5.602, 5.762], [1.97, 9.243, 10.831], [2.098, 1.989, 13.133], [0.9, 5.006, 5.465], [5.013, 9.673, 10.184], [0.687, 9.25, 9.805], [9.125, 0.529, 11.995], [2.988, 7.843, 15.449], [4.967, 3.49, 6.07], [1.839, 7.519, 5.975], [8.625, 8.018, 12.684], [8.409, 1.913, 5.947], [7.998, 6.759, 7.822], [3.024, 1.074, 8.308], [6.172, 5.329, 22.113], [7.284, 3.579, 21.823], [2.962, 9.583, 16.662], [10.006, 0.077, 21.625], [1.322, 5.452, 17.516], [7.615, 1.83, 23.637], [5.908, 5.28, 13.529], [4.806, 1.826, 23.589], [10.004, 3.572, 21.621], [3.508, 0.076, 23.212], [7.431, 6.076, 16.454], [2.036, 0.076, 21.82], [7.286, 0.081, 21.824], [6.029, 8.761, 16.204], [0.921, 1.826, 22.102], [9.661, 7.101, 17.971], [0.922, 8.826, 22.105], [2.364, 8.827, 23.635], [2.363, 1.829, 23.628], [8.76, 3.576, 23.21], [0.922, 5.325, 22.103], [5.03, 3.748, 19.301], [5.807, 1.814, 19.793], [3.34, 10.412, 18.461], [6.173, 8.83, 22.111], [4.224, 8.321, 12.183], [4.856, 7.002, 19.448], [5.944, 5.385, 20.036], [4.756, 0.079, 21.629], [0.771, 7.121, 19.137], [1.273, 3.643, 18.901], [8.76, 0.079, 23.212], [7.617, 5.328, 23.639], [4.967, 10.46, 19.456], [10.058, 1.827, 23.582], [4.807, 5.328, 23.588], [2.035, 7.076, 21.821], [6.17, 1.83, 22.112], [8.401, 1.783, 16.394], [2.256, 6.86, 12.245], [3.509, 7.076, 23.213], [3.506, 3.576, 23.212], [7.337, 1.604, 18.098], [10.003, 7.075, 21.621], [4.806, 8.826, 23.585], [2.909, 6.93, 19.207], [2.363, 5.326, 23.634], [1.546, 8.207, 17.393], [5.671, 7.415, 14.876], [8.762, 7.077, 23.213], [7.616, 8.833, 23.639], [6.301, 3.315, 17.743], [0.122, 1.265, 16.186], [3.194, 3.35, 18.832], [4.755, 7.077, 21.628], [10.058, 5.325, 23.578], [4.755, 3.577, 21.63], [2.035, 3.578, 21.817], [10.058, 8.822, 23.581], [9.744, 6.639, 15.168], [0.648, 8.947, 19.975], [0.745, 5.25, 19.982], [0.943, 1.825, 19.9], [8.41, 9.978, 13.486], [4.674, 5.482, 17.922], [7.284, 7.08, 21.828], [10.305, 0.27, 19.539], [2.971, 6.518, 17.065], [6.31, 10.444, 17.844], [4.664, 8.089, 17.583], [10.132, 10.372, 17.563], [7.852, 8.831, 15.318], [0.116, 2.957, 17.419], [0.202, 4.279, 12.638], [4.758, 10.142, 15.539], [4.496, 2.924, 15.096], [5.874, 4.729, 16.096], [9.914, 10.247, 14.802], [9.96, 8.477, 16.235], [1.916, 0.545, 15.954], [4.954, 4.378, 12.357], [3.856, 6.778, 13.792], [9.506, 5.354, 16.715], [1.746, 3.607, 15.104], [4.662, 2.594, 12.275], [8.59, 1.231, 19.484], [5.252, 1.183, 14.068], [3.711, 5.299, 15.577], [7.409, 1.405, 14.099], [5.812, 8.739, 19.977], [0.866, 3.109, 13.668], [7.672, 6.562, 14.318]]}, "structure_after_r2SCAN": {"cell_angstrom": [10.5, 10.5, 29.0], "elements": "Si O Si Si Si O O O O Si O O Si O O O O O Si O O Si O O Si Si O Si O Si O O O O Si O O Si O Si O O O Si Si O Si Si Si O Si O O O Si O O O O O O O O Si O O O O O Si O O Hf O Hf O O O O O O Hf O O O Hf Hf O Hf O O Hf Hf Hf O O Hf O Hf O O Hf Hf Hf O Hf O O O Hf O O Hf Hf Hf O O O O O O Hf O O Hf O O O O O O O O O O Hf O O Hf Hf O O O O O O O O Lu O Lu O Al Lu Lu O O O Lu O O O Al Lu", "tags": "00001001110001000001110011011001110110111000011011000011100110111100100022121212221221212222211121112112212222112212212112211122222111111211111111111111111111111111", "positions_angstrom": [[8.664, 9.329, 6.354], [10.185, 8.838, 6.294], [7.684, 6.596, 6.208], [7.259, 2.282, 8.634], [8.381, 2.35, 15.06], [2.057, 10.131, 6.276], [5.978, 1.662, 7.84], [6.252, 9.993, 12.693], [5.27, 5.041, 10.803], [2.844, 2.403, 9.144], [9.453, 3.037, 5.361], [3.985, 9.291, 7.751], [4.941, 5.082, 6.381], [10.351, 0.224, 9.765], [10.035, 4.465, 7.61], [1.264, 8.725, 8.339], [8.048, 9.364, 7.875], [1.68, 3.224, 8.407], [7.469, 8.053, 8.674], [3.848, 0.272, 12.397], [3.481, 7.496, 9.738], [3.241, 1.776, 12.038], [6.226, 5.941, 5.864], [8.746, 0.332, 5.744], [5.297, 4.391, 9.332], [2.755, 7.933, 11.144], [8.416, 2.32, 7.518], [9.266, 1.233, 10.566], [4.208, 3.202, 9.3], [5.539, 1.998, 6.294], [4.389, 0.881, 6.024], [3.585, 4.616, 13.119], [10.257, 8.047, 10.405], [7.82, 1.301, 9.804], [3.386, 0.126, 7.065], [2.466, 1.952, 10.652], [7.76, 7.895, 10.24], [2.026, 5.938, 6.228], [9.963, 2.309, 14.56], [4.952, 9.69, 11.786], [6.797, 3.732, 9.166], [6.88, 1.986, 5.371], [7.811, 8.13, 5.606], [4.512, 8.522, 9.052], [0.859, 4.606, 8.524], [9.62, 2.86, 10.685], [10.03, 4.401, 11.179], [1.22, 8.806, 6.718], [8.994, 7.387, 11.162], [0.546, 4.955, 10.05], [9.922, 4.499, 5.981], [8.8, 5.603, 5.586], [1.813, 5.718, 7.829], [5.887, 7.891, 8.533], [3.327, 3.97, 14.617], [8.994, 5.736, 11.335], [8.123, 3.891, 15.51], [4.932, 5.23, 7.984], [3.539, 5.602, 5.762], [1.927, 9.3, 10.782], [2.148, 2.05, 13.172], [0.9, 5.006, 5.465], [4.996, 9.674, 10.175], [0.643, 9.273, 9.771], [9.092, 0.509, 12.002], [2.96, 7.734, 15.34], [4.967, 3.49, 6.07], [1.839, 7.519, 5.975], [8.638, 7.999, 12.651], [8.409, 1.913, 5.947], [7.998, 6.759, 7.822], [3.024, 1.074, 8.308], [6.113, 5.033, 22.044], [7.224, 3.283, 21.754], [3.03, 9.431, 16.562], [9.946, -0.219, 21.556], [1.394, 5.174, 17.424], [7.555, 1.534, 23.568], [6.359, 4.708, 13.58], [4.746, 1.53, 23.52], [9.945, 3.276, 21.552], [3.448, -0.22, 23.143], [6.92, 6.389, 16.145], [1.976, -0.22, 21.751], [7.226, -0.215, 21.754], [6.014, 8.192, 15.884], [0.861, 1.53, 22.033], [9.677, 6.664, 17.805], [0.863, 8.53, 22.036], [2.304, 8.531, 23.566], [2.304, 1.533, 23.559], [8.701, 3.28, 23.141], [0.863, 5.029, 22.034], [5.003, 3.458, 19.233], [5.781, 1.536, 19.754], [3.305, 10.122, 18.423], [6.114, 8.534, 22.042], [4.117, 8.32, 12.093], [4.828, 6.714, 19.368], [5.905, 5.104, 19.974], [4.697, -0.217, 21.56], [0.776, 6.826, 19.037], [1.27, 3.322, 18.875], [8.7, -0.217, 23.143], [7.557, 5.031, 23.57], [4.95, 10.171, 19.378], [9.998, 1.531, 23.512], [4.747, 5.032, 23.519], [1.975, 6.78, 21.752], [6.11, 1.534, 22.043], [8.42, 1.446, 16.427], [2.115, 6.884, 12.112], [3.449, 6.779, 23.144], [3.446, 3.28, 23.143], [7.286, 1.298, 18.084], [9.944, 6.779, 21.552], [4.747, 8.53, 23.516], [2.887, 6.672, 19.132], [2.304, 5.03, 23.565], [1.511, 7.918, 17.282], [5.698, 7.444, 14.161], [8.703, 6.781, 23.144], [7.557, 8.537, 23.57], [6.287, 3.042, 17.69], [0.118, 0.964, 16.162], [3.173, 3.025, 18.78], [4.696, 6.781, 21.559], [9.999, 5.028, 23.509], [4.696, 3.281, 21.561], [1.976, 3.282, 21.748], [9.999, 8.526, 23.512], [9.684, 6.411, 15.047], [0.585, 8.615, 19.903], [0.757, 4.96, 19.896], [0.893, 1.528, 19.83], [8.366, 9.915, 13.492], [4.645, 5.179, 17.859], [7.225, 6.784, 21.76], [10.283, -0.049, 19.48], [2.983, 6.361, 16.979], [6.236, 10.197, 17.791], [4.601, 7.783, 17.439], [10.174, 10.062, 17.519], [7.826, 8.797, 15.27], [0.127, 2.775, 17.307], [0.11, 4.215, 12.638], [4.715, 9.914, 15.46], [4.425, 2.846, 15.065], [5.918, 4.494, 16.071], [9.917, 10.083, 14.745], [9.868, 8.227, 16.191], [1.951, 0.416, 15.928], [5.172, 4.232, 12.358], [3.674, 6.797, 13.638], [9.98, 4.95, 16.494], [1.742, 3.895, 14.948], [4.711, 2.499, 12.237], [8.559, 0.864, 19.434], [5.211, 1.031, 14.141], [3.89, 5.299, 15.429], [7.377, 1.458, 14.128], [5.771, 8.44, 19.902], [0.839, 3.085, 13.677], [7.69, 6.343, 14.047]]}, "run_times": ["melt and quench of 2 cells with the learned potential PET-MAD, 64 runs (164 atoms): 2,341 to 5,345 s each on 4 vCPUs (AMD EPYC, Intel Xeon).", "r²SCAN relaxation, 128 runs (164 atoms): 129 to 1,800 s each on 16 vCPUs (AMD EPYC, Intel Xeon).", "HSE06 single point, 4 runs (164 atoms): 453 to 1,175 s each on 16 vCPUs (AMD EPYC, Intel Xeon)."]}